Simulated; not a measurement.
{"formula": "BaMnBr6", "space_group": "C2/c", "property": "orbital make-up of the electronic states", "method": {"name": "r²SCAN+U+rVV10 (U = 1.7 eV on Mn), with Löwdin's projections of the states", "program": "our DFT code", "known_error": "In our tests on eleven compounds of Cr to Ni, VASP's U, which acts on other orbitals than our DFT code's, gave the d states 1 to 9 points more of the valence edge, in one made the lowest empty state another band's, and moved the d states' centre up by up to 0.4 eV and the anion's p down by up to 0.6 in the five where those were compared, while another choice of orbitals often changes a share by 10 to 60% of itself."}, "notes": ["Our DFT code projects the states on free atoms' orbitals, made orthogonal by Löwdin's method, and our own script averages over energy, so counts and shares are approximate.", "A shell's centre is the mean energy of the middle 80% of its filled states, over all its element's atoms, and its marks are the means around their 10% and 90% points. Its count includes its share of the bonds, so a formally empty shell has one too.", "Energies are from the valence-band top, and states are counted down to −12 eV, or −17 for Ba 5p and Br 4p. A shell may have gaps between its marks, so its centre is a mean and needn't be a level. Weight in a distant band can pull a mark far out, and the centre too.", "The U lowers the filled states of the shell that it acts on and raises the empty ones, so these figures depend on its size.", "The shares of the highest filled and the lowest empty state are means over any states that are degenerate with them. Those within 0.3 eV can differ, since a flatter band nearby can outweigh that state.", "The rest of the states lies in shells that aren't named, such as most elements' outer s, or in no orbital, as between the atoms. Most metals' empty p shells aren't projected on, so their neighbours' counts and shares take in part of that weight.", "The empty d shell of Ba is projected on for the shares, and not for the counts.", "The d shell of Ba is wide enough to take in part of the neighbours' states, so its weight in the filled states can be too high.", "These states are calculated without spin–orbit coupling, which would split Ba 5p and Br 4p.", "The remaining notes are on the crystal's structure and ground state.", "In our tests on five chlorides and bromides, the gap in r²SCAN with a U was up to 1.5 eV too narrow.", "r²SCAN+U+rVV10 can choose the wrong magnetic order, or give one to a crystal that really has none."], "caution": "The crystal's structure or ground state is in some doubt; see the notes after the results.", "values": {"filled_shells": {"Ba 5p": {"electrons_per_atom": 6.0, "centre_eV": -11.56, "lower_mark_eV": -11.8, "upper_mark_eV": -11.5}, "Mn 3d": {"electrons_per_atom": 5.2, "centre_eV": -4.04, "lower_mark_eV": -4.6, "upper_mark_eV": -2.0}, "Br 4p": {"electrons_per_atom": 5.4, "centre_eV": -1.72, "lower_mark_eV": -3.6, "upper_mark_eV": -0.4}}, "shares_within_0.3_eV_of_the_valence_band_top_percent": {"Br 4p": 98, "Mn 3d": 1, "Ba 5d": 1, "the rest": 1}, "shares_within_0.3_eV_of_the_conduction_band_bottom_percent": {"Br 4p": 74, "Mn 3d": 23, "Ba 5d": 1, "the rest": 2}, "shares_of_the_highest_filled_state_percent": {"Br 4p": 98, "Ba 5d": 1, "the rest": 1}, "shares_of_the_lowest_empty_state_percent": {"Br 4p": 74, "Mn 3d": 23, "Ba 5d": 1, "the rest": 2}, "other_spins_edge_below_the_valence_band_top_eV": 0.15, "other_spins_edge_above_the_conduction_band_bottom_eV": 2.46, "top_and_bottom_have_opposite_spins": false}, "structure": {"cell": {"a": 9.97, "b": 9.1, "c": 10.874, "beta": 91.75}, "sites": [["Ba", "4e", 0, 0.5294, 0.25], ["Mn", "4c", 0.25, 0.25, 0], ["Br", "8f", 0.0163, 0.1885, 0.9397], ["Br", "8f", 0.1939, 0.4835, 0.5034], ["Br", "8f", 0.1967, 0.2238, 0.2214]], "relaxed_in": "r²SCAN+U+rVV10 (U = 1.7 eV on Mn)", "starting_structure": "a guess, made by putting other elements into another crystal's structure, and relaxing or resizing it with learned potentials"}, "ground_state": {"method": "r²SCAN+U+rVV10", "program": "our DFT code", "energy_above_hull_meV_per_atom": 80, "magnetic_order": "ferromagnetic"}, "notes_on_the_results": {"notes": ["The highest energy at which Ba 5p holds most of the states is −11.40 eV, and the next band begins 6.65 eV above that.", "The remaining notes are on the crystal's structure and ground state.", "The electrons with a U may settle in several states, and this is the lowest that a search found in this cell."]}, "run_times": {"this_property": ["Our DFT code, r²SCAN+U+rVV10 single point with density of states, 2 runs (16 atoms, 75 k-points, 405-point k-mesh for the density of states, spin-polarised): 94 s to 1.8 min each on 16 vCPUs (AMD EPYC).", "Of these, the runs added for the analysis of the shells (methods run: r²SCAN+U+rVV10) used 25 vCPU-minutes.", "Of these, the runs added for the analysis of the band edges (methods run: r²SCAN+U+rVV10) used 29 vCPU-minutes.", "A calculation may also rest on runs that weren't added for it."]}}